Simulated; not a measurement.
{"formula": "Ti6Pd5Sb", "space_group": "Cmmm", "property": "electric field gradients and quadrupole couplings", "method": {"name": "r²SCAN", "program": "our DFT code", "known_error": "In our tests on 74 crystals, none a known magnet or with a U, 83 quadrupole couplings lay typically 10% from the measured ones, but small ones can be far off, and in four salts with nearly degenerate d orbitals Fe's Mössbauer splittings were mostly 1.6 to 3 times too large."}, "notes": ["The gradients are for atoms at rest. Vzz is the tensor's principal value of largest size. A coupling is the size of eQVzz/h, for the isotope's tabulated quadrupole moment Q (Stone, IAEA, INDC(NDS)-0833, 2021). A site's number counts its element's sites in the structure's order.", "Spin–orbit coupling is left out, which can move the gradients at and beside Sb. In our tests it moved some heavy elements' by next to nothing, and Bi's in Bi₂Se₃ by over half.", "The gradients are those of the magnetic state, whose order, uneven filling of the orbitals or slight distortion can give a site a gradient or an asymmetry that the structure's symmetry forbids. Where it makes a site's atoms differ, the largest is given. An NQR line leaves out the hyperfine field of that order, which would split it.", "The remaining notes are on the crystal's structure and ground state.", "r²SCAN can give a metal moments that are too large, or that the real one lacks, and can choose the wrong order."], "caution": "Some of these results are doubtful; see the notes after them.", "structure": {"cell": {"a": 4.003, "b": 12.143, "c": 7.935}, "sites": [["Ti", "4k", 0, 0, 0.2339], ["Ti", "8n", 0, 0.3303, 0.2449], ["Pd", "2b", 0.5, 0, 0], ["Pd", "4i", 0, 0.1676, 0], ["Pd", "4j", 0, 0.1685, 0.5], ["Sb", "2c", 0.5, 0, 0.5]], "relaxed_in": "r²SCAN", "starting_structure": "a calculated one from the Alexandria database"}, "values": {"sites": {"Ti1": {"Vzz_1e21_V_per_m2": -2.04, "asymmetry": 0.57, "isotope": "49Ti", "quadrupole_coupling_size_MHz": 12.2, "highest_NQR_line_MHz": 2.52}, "Ti2": {"Vzz_1e21_V_per_m2": 1.78, "asymmetry": 0.16, "isotope": "49Ti", "quadrupole_coupling_size_MHz": 10.6, "highest_NQR_line_MHz": 2.28}, "Pd1": {"Vzz_1e21_V_per_m2": -3.39, "asymmetry": 0.55, "isotope": "105Pd", "quadrupole_coupling_size_MHz": 54.1, "highest_NQR_line_MHz": 15.4}, "Pd2": {"Vzz_1e21_V_per_m2": -3.16, "asymmetry": 0.07, "isotope": "105Pd", "quadrupole_coupling_size_MHz": 50.5, "highest_NQR_line_MHz": 15.1}, "Pd3": {"Vzz_1e21_V_per_m2": -3.43, "asymmetry": 0.75, "isotope": "105Pd", "quadrupole_coupling_size_MHz": 54.8, "highest_NQR_line_MHz": 15.1}, "Sb": {"Vzz_1e21_V_per_m2": -15.0, "asymmetry": 0.11, "Vzz_axis": "along c", "isotope": "121Sb", "quadrupole_coupling_size_MHz": 197, "highest_NQR_line_MHz": 59.1}}}, "ground_state": {"method": "r²SCAN", "program": "our DFT code", "energy_above_hull_meV_per_atom": 54, "magnetic_order": "antiferromagnetic"}, "notes_on_the_results": {"notes": ["By Löwdin's projections, Sb's p orbital along the axis of Vzz holds 1.33 electrons, and the two across it 1.24 each on average. These counts move charge from anions to cations, so they compare only between sites with like neighbours, and to about 0.03 electron. In our tests an imbalance of under 0.2 electron followed the gradient poorly.", "The gradient at Pd1, Pd2 and Pd3 is what is left of large parts that cancel. In our repeats of gradients over 0.3 × 10²¹ V/m² that passed our other checks, our DFT code's and VASP's sizes differed by over a quarter at 3 of 36 sites of Pd and 12 of 55 of Pt.", "At Ti1, Ti2, Pd1, Pd2 and Pd3, a coarser mesh of k-points may change the gradient by up to a quarter, or by 0.04 × 10²¹ V/m² where it is small."]}, "run_times": {"this_property": ["Our DFT code, r²SCAN single point with electric field gradients, 2 runs (12 atoms, spin-polarised): 85 s (432 k-points) and 2.6 min (960 k-points) on 16 vCPUs (Intel Xeon).", "Our DFT code, r²SCAN single point (12 atoms, 432 k-points, spin-polarised): 1.8 min on 16 vCPUs (Intel Xeon).", "Together these used 93 vCPU-minutes."]}}